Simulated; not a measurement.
{"series": "The (411) twin boundary in rutile crystals", "what_changes": "the crystal", "about": "These values are gathered from the members' own records, and the series may have further members that aren't given here. A pair of members is compared in the methods that have both. The methods disagree on it if two put it in opposite orders, each by more than any stated margin, and it's otherwise too close to tell if one is within that margin. Signs are counted likewise. A percentage is null where the mean size is within the margin. Agreement between methods doesn't show that they're right.", "quantities": [{"quantity": "the boundary's energy, in J/m²"}, {"quantity": "the work of separation, in J/m²"}, {"quantity": "the excess volume, in Å³/Å²", "methods_and_checks": ["DFT at 0 K in the DFT code, on the lowest form that a search with potentials found, but for any that was set aside. r²SCAN relaxed it, and HSE06 and PBEsol are single points, scaled to their own bulk volumes. The boundary has the crystal's own composition. The parted faces keep the boundary's repeat, or a small multiple of it, with no larger reconstruction, and may keep part of the boundary. A larger repeat or a further search may find a weaker cut. Too few measurements could be compared to pass or fail our energies of oxides' boundaries. The mean error of r²SCAN was 0.83 J/m² for 2 loosely measured polycrystals, MgO and Al₂O₃ (45% of their size). Two or three ordered boundaries stood for each."], "members": [{"member": "SnO2", "note": "Few or none of the search's random starts led straight to this form, so a lower one may well exist.", "r²SCAN": 0.38}, {"member": "TiO2", "note": "In our r²SCAN runs a stack of (101) twins, which is the α-PbO₂ structure, lies below rutile, so a boundary can gain by growing it. Few or none of the search's random starts led straight to this form, so a lower one may well exist. 54% of the cell's atoms fit neither grain, so this is a wide layer, perhaps of another phase, whose energy needn't be a sharp boundary's and may depend on the cell.", "r²SCAN": 0.43}]}]}